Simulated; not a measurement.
{"formula": "Ba3Ir2Si4", "space_group": "C2/m", "property": "relaxed structure and formation energy", "method": {"name": "r²SCAN", "program": "dft", "known_error": "On alloys and other crystals with few anions or none in our tests, it missed measured formation enthalpies by 0.05 eV per atom and volumes by 1.5% on average. Its competing phases and elements may have used any of our builds. Put on one zero, their energies agreed within 0.13 meV per atom in nine of ten, but about one magnetic run in fifty ended in another state."}, "notes": ["A learned potential took the relaxation's first steps, and DFT finished it. No distortion of lower symmetry was looked for, except any that an order of spins or orbitals brings, so the crystal may be unstable against one.", "The values with spin–orbit coupling rest on a further run, with no atom moved. All the others leave it out.", "The hull is built from a list of measured and predicted phases of these elements, in the same method. Most of those were relaxed by a learned potential and then loosely by DFT, which in a few left the potential's cell as it was.", "In our tests the cohesive energies of 22 transition metals missed by 0.4 eV per atom on average, and a compound carries its elements' errors in proportion.", "The states at the Fermi level are averaged over about 0.1 eV.", "A label such as Ba1 counts that element's sites, in the structure's order.", "The formation energy is relative to bcc Ba, fcc Ir and diamond Si.", "Our list of phases has no other structure of this formula, so none was compared."], "values": {"formation_energy_eV_per_atom": -0.687, "energy_above_hull_meV_per_atom": 82, "cohesive_energy_eV_per_atom": 5.02, "band_gap_eV": 0.0, "states_at_fermi_level_per_eV_per_atom": 0.71, "unenhanced_sommerfeld_coefficient_mJ_per_K2_per_mol_of_atoms": 1.66, "density_g_per_cm3": 6.74, "volume_Å3_per_atom": 24.89, "magnetic_order": "none", "formation_energy_with_spin_orbit_eV_per_atom": -0.684, "band_gap_with_spin_orbit_eV": 0.0, "states_at_fermi_level_with_spin_orbit_per_eV_per_atom": 0.68, "dimensions_of_bonding": 3, "is_polar": false, "nearest_neighbours_Å": {"Ir–Si": 2.39, "Ba–Si": 3.34}, "neighbours": {"Ba1": "8 Si (4 at 3.34, 2 at 3.38 and 2 at 3.57 Å), 6 Ir (2 at 3.71 and 4 at 3.84 Å) and 6 Ba (4 at 4.07 and 2 at 4.18 Å)", "Ba2": "6 Si (1 at 3.34, 1 at 3.42 and 4 at 3.49 Å), 7 Ba (1 at 3.63 and 6 at 4.07 to 4.19 Å) and 4 Ir (1 at 3.76, 1 at 3.78 and 2 at 3.79 Å)", "Ir": "5 Si (1 at 2.39, 2 at 2.40 and 2 at 2.46 Å) and 7 Ba at 3.71 to 3.84 Å", "Si1": "2 Ir at 2.40 Å, 1 Si at 2.49 Å and 6 Ba (1 at 3.38, 1 at 3.42 and 4 at 3.49 Å)", "Si2": "3 Ir (1 at 2.39 and 2 at 2.46 Å), 3 Si (1 at 2.49 and 2 at 2.67 Å) and 4 Ba (3 at 3.34 and 1 at 3.57 Å)"}, "lowest_mixture_of_other_formulas": [{"formula": "BaIr2Si2", "space_group": "P2_1/c", "share_of_atoms": 0.556, "formation_energy_eV_per_atom": -0.958, "structure_is_from": "the Materials Project"}, {"formula": "BaSi", "space_group": "Cmcm", "share_of_atoms": 0.444, "formation_energy_eV_per_atom": -0.531, "structure_is_from": "the Materials Project"}], "energy_above_that_mixture_meV_per_atom": 82}, "structure": {"cell": {"a": 12.052, "b": 4.18, "c": 9.06, "beta": 101}, "sites": [["Ba", "2a", 0, 0, 0], ["Ba", "4i", 0.3916, 0, 0.6142], ["Ir", "4i", 0.301, 0, 0.1931], ["Si", "4i", 0.1267, 0, 0.6976], ["Si", "4i", 0.2802, 0, 0.925]], "relaxed_in": "r²SCAN", "before_relaxation": {"source": "a calculated one from the Alexandria database", "space_group": "C2/m", "cell": {"a": 12.132, "b": 4.182, "c": 9.114, "beta": 101.18}, "sites": [["Ba", "2a", 0, 0, 0], ["Ba", "4i", 0.3898, 0, 0.6145], ["Ir", "4i", 0.3045, 0, 0.1935], ["Si", "4i", 0.1242, 0, 0.6957], ["Si", "4i", 0.2834, 0, 0.9251]]}}, "notes_on_the_results": {"notes": ["No lower state came from starting with parallel or opposed spins."]}, "run_times": {"relaxation_and_ground_state": ["The learned potential PET-MAD, first guess at the structure, which DFT may not use (9 atoms): 13 s on 4 vCPUs (AMD EPYC).", "r²SCAN single point, 4 runs (9 atoms): from 9 s (162 k-points, light settings) to 22 s (48 k-points, spin-polarised) on 4 vCPUs (AMD EPYC), summing to 54 s.", "r²SCAN single point, 8 runs: from 7 s (9 atoms, 162 k-points, spin-polarised, light settings) to 17 s (18 atoms, 90 k-points, spin-polarised, light settings) on 16 vCPUs (AMD EPYC), summing to 95 s.", "r²SCAN relaxation (9 atoms, 180 k-points, 6 steps): 15 s on 16 vCPUs (AMD EPYC).", "r²SCAN single point with band energies (9 atoms, 200 k-points, bands at 283 k-points): 15 s on 16 vCPUs (AMD EPYC).", "r²SCAN single point with density of states (9 atoms, 108 k-points, 864-point k-mesh for the density of states): 9 s on 16 vCPUs (AMD EPYC).", "r²SCAN+SOC single point with density of states (9 atoms, 108 k-points, 864-point k-mesh for the density of states): 43 s on 16 vCPUs (AMD EPYC).", "Together these used 52 vCPU-minutes."]}}